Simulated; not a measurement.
{"formula": "V2IrGe", "space_group": "P2_1/m", "property": "orbital make-up of the electronic states", "method": {"name": "r²SCAN, with Löwdin's projections of the states", "program": "our DFT code", "known_error": "In our tests on 61 crystals, our DFT code and VASP agreed within 0.05 eV on a centre and 1 point on a share nine times in ten, but another choice of orbitals often changes a share by 10 to 60% of itself, and typically moves a centre by 0.1 eV, or by 0.3 for an early metal's d and 0.7 for a metal's p."}, "notes": ["Our DFT code projects the states on free atoms' orbitals, made orthogonal by Löwdin's method, and our own script averages over energy, so counts and shares are approximate.", "A shell's centre is the mean energy of the middle 80% of its filled states, over all its element's atoms, and its marks are the means around their 10% and 90% points. Its count includes its share of the bonds, so a formally empty shell has one too.", "Energies are from the Fermi level, and states are counted down to −12 eV, or −17 for V 3d, Ge 4s and Ge 4p. A shell may have gaps between its marks, so its centre is a mean and needn't be a level. Weight in a distant band can pull a mark far out, and the centre too.", "Densities of states are of both spins, and are converged to about 5%, except beside narrow peaks and in dips. Those at the Fermi level are averaged over about 0.1 eV, so beside a steep edge they take in its tail.", "The rest of the states lies in shells that aren't named, such as most elements' outer s, or in no orbital, as between the atoms. Most metals' empty p shells aren't projected on, so their neighbours' counts and shares take in part of that weight.", "These states are calculated without spin–orbit coupling, which would split Ir 5d.", "The remaining notes are on the crystal's structure and ground state.", "r²SCAN can give a metal moments that are too large, or that the real one lacks, and can choose the wrong order."], "caution": "The crystal's structure or ground state is in some doubt; see the notes after the results.", "values": {"filled_shells": {"V 3d": {"electrons_per_atom": 3.9, "centre_eV": -2.17, "lower_mark_eV": -5.0, "upper_mark_eV": -0.5}, "Ir 5d": {"electrons_per_atom": 8.0, "centre_eV": -3.73, "lower_mark_eV": -5.7, "upper_mark_eV": -1.3}, "Ge 4s": {"electrons_per_atom": 1.4, "centre_eV": -10.21, "lower_mark_eV": -11.6, "upper_mark_eV": -5.0}, "Ge 4p": {"electrons_per_atom": 3.1, "centre_eV": -4.57, "lower_mark_eV": -6.9, "upper_mark_eV": -1.6}}, "states_at_the_fermi_level_per_eV_per_atom": 0.58, "mean_states_per_eV_per_atom_in_ranges_from_the_fermi_level": {"−1.5 to 0 eV": 0.78, "−0.3 to 0 eV": 0.61, "0 to 0.3 eV": 0.71, "0 to 1.5 eV": 1.04}, "shares_at_the_fermi_level_percent": {"V 3d": 69, "Ir 5d": 19, "Ge 4p": 4, "Ge 4s": 1, "the rest": 7}, "states_at_the_fermi_level_per_eV_per_atom_of_its_element": {"V 3d": 0.8, "Ir 5d": 0.44, "Ge 4s": 0.022, "Ge 4p": 0.094}}, "structure": {"cell": {"a": 5.249, "b": 4.325, "c": 5.33, "beta": 114.23}, "sites": [["V", "2e", 0.1265, 0.25, 0.3417], ["V", "2e", 0.6274, 0.25, 0.3566], ["Ir", "2e", 0.1724, 0.25, 0.8403], ["Ge", "2e", 0.6708, 0.25, 0.8528]], "relaxed_in": "r²SCAN", "starting_structure": "a calculated one from the Alexandria database"}, "ground_state": {"method": "r²SCAN", "program": "our DFT code", "energy_above_hull_meV_per_atom": 117, "magnetic_order": "antiferromagnetic", "kind_of_order_is_decided_in_this_method": false}, "notes_on_the_results": {"notes": ["Within 1.5 eV of the Fermi level the density of states, per eV and atom and averaged over about 0.1 eV, is highest (1.47) at the upper end of that range. Within 1.5 eV of the Fermi level it is lowest (0.57) at −0.35 eV.", "The remaining notes are on the crystal's structure and ground state.", "The magnetic order is undecided, since the lowest states are too close to rank with confidence."]}, "run_times": {"this_property": ["Our DFT code, r²SCAN single point with density of states (16 atoms, 224 k-points, 1,365-point k-mesh for the density of states, spin-polarised): 67 s on 16 vCPUs (AMD EPYC)."]}}